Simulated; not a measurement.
{"formula": "HfZn2", "space_group": "Fd-3m", "property": "sound speeds, the Debye temperature, and rough estimates of the thermal conductivity", "method": {"name": "Christoffel's equation for sound, starting from the crystal as relaxed in revPBE+D3", "program": "dft", "run_in": "revPBE+D3", "by_quantity": ["Debye temperature, longitudinal speed of sound, transverse speed of sound: revPBE+D3, from the elastic constants"], "in_general": "The elastic constants, from strained cells in the ground state's own method, give the speeds and the Debye temperature. Cahill's model gives the conductivity of a glass, and Slack's formula a rough one for the crystal, with no scattering calculated and the anharmonicity guessed from Poisson's ratio. In our test on 51 measured crystals, with r²SCAN's elastic constants, Slack's was typically off by a factor of 2.6, either way. The ground state's own program gives the stresses. Our own scripts fit the elastic constants to them, and apply the published formulas."}, "structure": {"origin_choice": 2, "cell": {"a": 7.22}, "sites": [["Hf", "8a", 0.125, 0.125, 0.125], ["Zn", "16d", 0.5, 0.5, 0.5]], "relaxed_in": "revPBE+D3", "starting_structure": "a measured one from the Crystallography Open Database"}, "values": {"longitudinal_sound_speed_of_a_polycrystal_in_km/s": 4.51, "shear_sound_speed_of_a_polycrystal_in_km/s": 2.59, "Debye_mean_of_the_sound_speeds_in_km/s": 2.88, "highest_sound_speed_in_any_direction_in_km/s": 4.54, "lowest_sound_speed_in_any_direction_in_km/s": 2.55, "acoustic_impedance_of_a_polycrystal_in_MRayl": 49.3, "Debye_temperature_from_the_elastic_constants_in_K": 342, "least_lattice_thermal_conductivity_at_300_K_by_Cahill's_model_in_W/(m_K)": 0.79, "lattice_thermal_conductivity_at_300_K_by_Slack's_formula_in_W/(m_K)": null}, "notes_on_the_results": {"notes": ["Sound, from the elastic constants by the DFT code's revPBE+D3: in a polycrystal 4.51 km/s lengthwise and 2.59 in shear, from a bulk modulus of 125 GPa, a shear modulus of 73.3 GPa and a density of 10.92 g/cm³. Its acoustic impedance is 49.3 MRayl.", "The three waves' speeds in km/s are 4.48, 2.62 and 2.62 along a. Over all directions they range from 2.55 to 4.54.", "Debye temperature: 342 K, from a mean speed of 2.88 km/s, which is over the single crystal's directions and weights the slowest waves most.", "Cahill's model gives 0.79 W/(m K) at 300 K for the conductivity that its lattice would have as a glass, which is roughly the least that it could have.", "In revPBE+D3 it is a metal, whose electrons carry and scatter heat, so Slack's estimate is left out."]}, "run_times": {"this_calculation": ["revPBE+D3 relaxation in a fixed cell for the elastic constants, 3 runs (6 atoms, 13×13×13 k-mesh, spin-polarised): from 6 s (1 step) to 48 s (3 steps) on 16 vCPUs (AMD EPYC), summing to 91 s."]}}